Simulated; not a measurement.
{"step": "CH3NC(CH3)NCH* → CH3NC(CH3)NC* + H*", "face": "Ru(0001)", "about": "Part of a network of reactions for the thermal atomic layer deposition of Ru on itself. The slab was cut from the crystal at rev-vdW-DF2's lattice (a = 2.711, c = 4.276 Å), and is 6.4 Å thick, with its lowest 50% of atoms held. In rev-vdW-DF2's tests of this slab with Cl, CO and an adatom, a finer k-mesh than the energies' moved an energy of adsorption by up to 0.01 eV (0.5%), a wider cell (where the site was the same) by 0.01 eV (0.6%), and more held layers by 0.07 eV (3.3%), where the percentages are of those energies' mean size.", "method": "Plane-wave PAW DFT in our DFT code. rev-vdW-DF2 made the structures and vibrations, from starts that learned potentials proposed, and r²SCAN+rVV10, optB88-vdW and RPBE are single points on those structures. optB88-vdW is close kin to rev-vdW-DF2, so their agreement shows little, and RPBE has no dispersion, so it binds large fragments too weakly. A star marks what is adsorbed. Each fragment is alone in its cell on a clean face, where a film that grows is crowded and rough. Energies are electronic, with no zero-point energy unless they say so. The slab is Ru64, with its lowest 32 atoms held, in a cell of 1.02 nm² by 25 Å, with a dipole correction. Its k-mesh is 2×2 shifted for structures and 3×3 shifted for energies, which are extrapolated from a Gaussian smearing of 0.2 eV. Each energy had a search for lower electronic states. rev-vdW-DF2's also tested for a magnet, and the other methods have spin only where it found one. Wavenumbers are with the slab held still, so by the reduced mass the stretch of a bond to one of its atoms is too low, by up to about half where that atom is much the lighter. Reactants and products are each at their lowest found, and apart, from runs that aren't among those timed here. Atoms count as bonded within 1.22 times the sum of their covalent radii plus 0.1 Å, and hollows of different stacking aren't told apart.", "search": "The learned potential PET-MAD began 18 scans and 40 guesses with the bonds half made, and refined the lowest, which it also tried at 24 other places. Another learned potential climbed from 32 copies of the lowest tops. DFT tried 2 of the lowest paths, and a lower one may exist. Moves between sites and conformers are taken to be faster than the step. One calculator jumped between all these structures, which is the likely cause of any warning on its trajectory's energy.", "known_errors": ["Against 15 barriers of small molecules on Ru, Rh, Ir and NiAl, derived from measurements (three are those of functionals that match molecular beams, one of them RPBE), the mean absolute error was 0.41 eV (46% of the mean size) in rev-vdW-DF2, 0.50 (55%) in r²SCAN+rVV10, 0.35 (39%) in optB88-vdW and 0.16 (18%) in RPBE. On average rev-vdW-DF2 put the 7 from the gas 0.56 eV (77%) too low, the 5 splittings on the surface 0.29 eV (31%) too low and the 3 recombinations 0.28 eV (22%) too high. In rev-vdW-DF2, 29 differences between them of over 0.2 eV (0.87 on average) were 58% off, and 86% had the right sign. So rev-vdW-DF2 missed our pass mark (0.2 eV and 25%, with differences under 50% off and 85% right in sign). RPBE met it. Trends between faces are barely tested. No measured case had a halogen, a precursor or a large ligand, or was on Mo or a silicide.", "A random 162 steps were searched again on PET-MAD alone, about three times as hard and from another seed. In rev-vdW-DF2 its top was over 0.1 eV lower (about 14% of a typical barrier) in 24, and that much higher in 11. Only 10 of the lower ones were converged saddles that lead to the products, and those were at most 0.5 eV lower.", "As a test of the program alone, VASP made r²SCAN+rVV10 single points on the same structures for 1099 steps of smaller fragments without spin. Its barriers differed from our DFT code's by a mean 0.004 eV (0.6% of their mean size), and by at most 0.03."], "outcome": "The top is a saddle that was converged on DFT's forces, with a negative curvature along its mode. DFT relaxations from its two sides gave the structures before and after it. Those could stop at 0.05 eV/Å, so either may be a shelf and no true minimum.", "top_above_the_reactants_eV": {"rev-vdW-DF2": 0.59, "r²SCAN+rVV10": 0.51, "optB88-vdW": 0.63, "RPBE": 0.55, "range": "0.12 eV, 21% of their mean size (0.12 eV without RPBE)"}, "reaction_energy_eV": {"rev-vdW-DF2": -0.12, "r²SCAN+rVV10": -0.23, "optB88-vdW": -0.08, "RPBE": -0.24, "range": "0.16 eV, 96% of their mean size (0.15 eV without RPBE)", "signs": "agree"}, "rates": {"about": "By transition-state theory, at kT/h over the highest in free energy of the top and the two sides, with no tunnelling, diffusion or count of equivalent paths. Where two fragments meet, a constant is per site, and is to be multiplied by both coverages. The adsorbate's atoms vibrate harmonically on a rigid slab, with imaginary modes and those under 50 cm⁻¹ raised to that, which understates the entropy of what is loosely bound.", "°C": [200, 300, 400], "forward": {"rev-vdW-DF2_zero_point_change_to_the_top_eV": -0.15, "rev-vdW-DF2_prefactor_over_the_top_at_300_°C_per_s": "4.4e+12", "log10_rate_constant_per_s": {"rev-vdW-DF2": [7.9, 8.8, 9.4], "r²SCAN+rVV10": [8.7, 9.5, 10.0], "optB88-vdW": [7.4, 8.4, 9.1], "RPBE": [8.4, 9.2, 9.7], "range": [1.3, 1.1, 0.9], "range_without_RPBE": [1.3, 1.1, 0.9]}}, "backward": {"rev-vdW-DF2_zero_point_change_to_the_top_eV": -0.02, "rev-vdW-DF2_prefactor_over_the_top_at_300_°C_per_s": "2.1e+13", "log10_rate_constant_per_s": {"rev-vdW-DF2": [6.0, 7.3, 8.3], "r²SCAN+rVV10": [5.6, 7.0, 8.0], "optB88-vdW": [5.8, 7.2, 8.1], "RPBE": [5.1, 6.6, 7.6], "range": [0.9, 0.7, 0.7], "range_without_RPBE": [0.4, 0.3, 0.3]}}}, "in_rev-vdW-DF2": {"apart": {"CH3NC(CH3)NCH*": "C to 2 Ru; N to 2 Ru; N to 1 Ru", "CH3NC(CH3)NC*": "C to 3 Ru; N to 1 Ru", "H*": "H to 3 Ru"}, "along_the_path": {"before": {"eV_against_the_top_on_the_structures_mesh": -0.04, "parting_C1–H2_Å": 1.22, "bonded": "C to 3 Ru; H to 1 Ru; N to 1 Ru (×2)"}, "top": {"eV_against_the_top_on_the_structures_mesh": 0.0, "parting_C1–H2_Å": 1.45, "bonded": "C to 3 Ru; H to 1 Ru; N to 1 Ru (×2)"}, "after": {"eV_against_the_top_on_the_structures_mesh": -0.71, "parting_C1–H2_Å": 3.2, "bonded": "C to 3 Ru; H to 3 Ru; N to 1 Ru (×2)"}}, "at_the_top": {"bonds_to_the_slab_Å": {"C1–Ru(s)": [2.02, 2.06, 2.12], "H2–Ru(s)": [1.7], "N3–Ru(s)": [2.22], "N9–Ru(s)": [2.12]}, "own_bonds_Å": {"C1–N3": 1.35, "N3–C4": 1.39, "C4–C5": 1.5, "C4–N9": 1.31, "N9–C10": 1.47}, "bader_charge_e": -0.65, "bader_charges_e": {"C1": 0.06, "N3": -1.09, "C4": 1.01, "C5": 0.02, "N9": -1.1, "C10": 0.31}, "work_function_eV": {"clean": 5.3, "with_it": 4.16}, "d_band_centre_of_the_bonded_atoms_when_clean_eV": -1.46, "largest_move_of_a_slab_atom_Å": 0.12, "wavenumbers_cm-1": "626i 39 81 117 124 148 206 233 254 339 380 446 469 504 545 613 629 804 961 1002 1045 1070 1100 1187 1284 1343 1367 1400 1413 1433 1441 1505 1792 2899 2942 2955 2999 3007 3066", "structure_Å": "C1 0.00 0.00 1.32; H2 1.20 -0.70 1.74; N3 -0.10 1.06 2.15; C4 -1.27 1.44 2.80; C5 -1.10 1.71 4.27; H6 -1.59 2.64 4.57; H7 -0.03 1.76 4.50; H8 -1.54 0.89 4.86; N9 -2.41 1.57 2.18; C10 -3.60 1.90 2.98; H11 -3.54 1.49 3.99; H12 -4.49 1.48 2.48; H13 -3.72 3.00 3.03; Ru(s) -1.35 -0.82 0.06; Ru(s) 1.46 -0.75 0.07; Ru(s) 0.09 1.68 0.03; Ru(s) -2.64 1.61 0.07"}}, "run_times": ["a search for a fragment's poses with the learned potential PET-MAD (77 atoms): 236 s on 16 vCPUs (AMD EPYC).", "a search for a step's saddles with the learned potential PET-MAD (77 atoms): 587 s on 16 vCPUs (AMD EPYC).", "rev-vdW-DF2 search for a saddle and its ends in our DFT code, with the learned potential PET-MAD choosing the steps (77 atoms): 620 s on 16 vCPUs (AMD EPYC).", "rev-vdW-DF2 relaxation of a slab in our DFT code (64 atoms): 29 s on 16 vCPUs (AMD EPYC).", "rev-vdW-DF2 single point on a slab in our DFT code, with a search for lower electronic states, 3 runs (64 to 77 atoms): 18 to 319 s each on 16 vCPUs (AMD EPYC).", "r²SCAN+rVV10 single point on a slab in our DFT code, with a search for lower electronic states, 2 runs (64 to 77 atoms): 115 to 136 s each on 16 vCPUs (AMD EPYC).", "optB88-vdW single point on a slab in our DFT code, with a search for lower electronic states, 2 runs (64 to 77 atoms): 35 to 51 s each on 16 vCPUs (AMD EPYC).", "RPBE single point on a slab in our DFT code, with a search for lower electronic states, 2 runs (64 to 77 atoms): 31 to 32 s each on 16 vCPUs (AMD EPYC).", "searches for saddles and their ends with a learned potential, and not DFT (77 atoms): 20 s on one shared H100.", "rev-vdW-DF2 force constants of an adsorbate by finite differences in our DFT code, 3 runs (77 atoms): 313 to 370 s each on 16 vCPUs (AMD EPYC)."]}